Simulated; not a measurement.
{"formula": "Ba3SiO", "space_group": "Pnma", "property": "thermal expansion", "method": {"name": "the quasi-harmonic approximation to first order (Grüneisen's relation), by finite displacements in r²SCAN+rVV10", "program": "The DFT code for the forces and stresses, with our own scripts for the phonons and their sums", "known_error": "In our test of r²SCAN on 31 insulators without moments, mostly simple and all bonded in three dimensions, the mean coefficient near 300 K was typically 9% from the measured one, and nine in ten were within 20%, while the seven whose axes were compared, all uniaxial, were typically 1 × 10⁻⁶/K off along an axis and 4 at worst, which a crystal that expands more may exceed."}, "notes": ["The phonons are frozen waves at 4 special wavevectors, in supercells of up to 40 atoms, with the crystal pulled and pushed by up to 0.8%.", "The modes and the stiffness are kept as at 0 K, so above 300 K a real crystal's coefficient usually rises further than these do.", "The full quasi-harmonic approximation, which lets the crystal soften as it swells, tends to overshoot in insulators. Here the full approximation takes each frequency as a straight line in the strain. In our test on seven cubic crystals, a fifth to a third of its rise over the first-order value came from that simplification.", "The listed modes are at the volume of 0 K, and their Grüneisen parameters are for pressure from all sides. A single mode's is less sure than a group's, above all at a low frequency.", "Left out are defects, melting and other changes of phase, and any anharmonicity beyond the modes' shift with strain.", "A mean coefficient is over the directions, and at one temperature unless a range is named. The bulk moduli are Reuss's bound. Those at 0 and 300 K are the static lattice's at those temperatures' volumes, so they have only the softening that comes from swelling. The modes are grouped by frequency, and their Grüneisen parameters are weighted by heat capacity. Those, the thermal pressures and any compliances are at the volume of 0 K with zero-point motion, and the mean coefficient is the thermal pressure over three times the modulus there.", "Wavevectors q are in the reciprocal axes of the conventional cell."], "caution": "Some of these results are doubtful; see the notes after them.", "values": {"mean_linear_expansion_at_300_K_1e-6_per_K": 12.0, "expansion_by_axis_at_300_K_1e-6_per_K": {"a": 3.8, "b": 13.4, "c": 19.0}, "thermal_pressure_by_axis_at_300_K_MPa_per_K": {"a": 1.1, "b": 1.6, "c": 1.9}, "compliances_at_0_K_per_TPa": {"S11": 19.3, "S22": 16.9, "S33": 18.4, "S12": -3.74, "S13": -6.43, "S23": -5.19}, "mean_linear_expansion_by_temperature_1e-6_per_K": {"100 K": 8.4, "200 K": 11.3, "300 K": 12.0, "400 K": 12.3, "500 K": 12.5, "700 K": 12.6, "1000 K": null, "1300 K": null}, "mean_linear_expansion_from_300_to_1000_K_1e-6_per_K": null, "fully_quasi_harmonic_expansion_at_300_K_1e-6_per_K": 12.8, "mean_gruneisen_parameter_at_300_K": 1.17, "mean_frequency_by_third_of_the_modes_cm-1": {"lowest": 52, "middle": 112, "highest": 224}, "gruneisen_parameter_by_third_of_the_modes": {"lowest": 0.6, "middle": 1.2, "highest": 1.8}, "part_of_mean_expansion_by_third_of_the_modes_1e-6_per_K": {"lowest": 2.1, "middle": 4.3, "highest": 5.7}, "thermal_pressure_at_300_K_MPa_per_K": 1.5, "zero_point_swelling_percent_of_volume": 0.43, "volume_at_300_K_Å3_per_atom": 30.75, "density_at_300_K_g_per_cm3": 4.93, "static_bulk_modulus_GPa": 43, "bulk_modulus_at_0_K_GPa": 42, "bulk_modulus_at_300_K_GPa": 41, "heat_capacity_at_constant_pressure_at_300_K_J_per_K_mol_atoms": 24.2, "specific_heat_at_300_K_J_per_g_K": 0.266, "calculated_wavevectors": [{"at": "q = (0, 1/2, 0)", "percent_of_zone": 25.0, "modes_as_cm-1_and_gruneisen_parameter": [[29, 0.3], [29, 0.3], [31, 0.1], [31, 0.1], [36, 0.1], [36, 0.1], [40, -0.1], [40, -0.1], [51, 0.1], [51, 0.1], [52, 0.5], [52, 0.5], [56, 1.3], [56, 1.3], [58, 0.6], [58, 0.6], [67, 0.3], [67, 0.3], [69, 2.9], [69, 2.9], [80, 2.0], [80, 2.0], [91, 0.5], [91, 0.5], [93, 0.6], [93, 0.6], [104, 0.4], [104, 0.4], [107, 1.0], [107, 1.0], [109, 0.7], [109, 0.7], [112, 1.3], [112, 1.3], [136, 1.5], [136, 1.5], [145, 1.4], [145, 1.4], [153, 1.3], [153, 1.3], [162, 1.6], [162, 1.6], [179, 1.62], [179, 1.62], [179, 1.97], [179, 1.97], [191, 2.37], [191, 2.37], [192, 2.15], [192, 2.15], [202, 1.17], [202, 1.17], [251, 1.91], [251, 1.91], [268, 1.37], [268, 1.37], [291, 1.67], [291, 1.67], [304, 1.69], [304, 1.69]]}, {"at": "q = (1/2, 1/2, 0)", "percent_of_zone": 25.0, "modes_as_cm-1_and_gruneisen_parameter": [[32, 0.3], [32, 0.3], [32, 0.3], [32, 0.3], [38, 1.0], [38, 1.0], [38, 1.0], [38, 1.0], [53, 0.5], [53, 0.5], [53, 0.5], [53, 0.5], [71, 1.2], [71, 1.2], [71, 1.2], [71, 1.2], [74, 0.6], [74, 0.6], [74, 0.6], [74, 0.6], [84, 1.2], [84, 1.2], [84, 1.2], [84, 1.2], [94, 1.3], [94, 1.3], [94, 1.3], [94, 1.3], [102, 1.1], [102, 1.1], [102, 1.1], [102, 1.1], [132, 1.1], [132, 1.1], [132, 1.1], [132, 1.1], [151, 1.5], [151, 1.5], [151, 1.5], [151, 1.5], [170, 1.66], [170, 1.66], [170, 1.66], [170, 1.66], [186, 1.64], [186, 1.64], [186, 1.64], [186, 1.64], [245, 1.8], [245, 1.8], [245, 1.8], [245, 1.8], [252, 1.87], [252, 1.87], [252, 1.87], [252, 1.87], [271, 1.6], [271, 1.6], [271, 1.6], [271, 1.6]]}, {"at": "q = (0, 1/2, 1/2)", "percent_of_zone": 25.0, "modes_as_cm-1_and_gruneisen_parameter": [[31, -0.4], [31, -0.4], [35, 0.2], [35, 0.2], [41, 1.3], [41, 1.3], [42, 0.6], [42, 0.6], [44, -0.3], [44, -0.3], [44, -0.2], [44, -0.2], [70, 1.6], [70, 1.6], [71, 1.2], [71, 1.2], [74, 0.5], [74, 0.5], [79, 0.1], [79, 0.1], [82, 1.2], [82, 1.2], [84, 1.1], [84, 1.1], [88, 1.7], [88, 1.7], [90, 1.4], [90, 1.4], [98, 1.1], [98, 1.1], [102, 1.1], [102, 1.1], [132, 1.1], [132, 1.1], [132, 1.1], [132, 1.1], [145, 1.4], [145, 1.4], [148, 1.5], [148, 1.5], [163, 1.5], [163, 1.5], [170, 1.69], [170, 1.69], [193, 1.8], [193, 1.8], [193, 1.75], [193, 1.75], [243, 1.89], [243, 1.89], [247, 1.95], [247, 1.95], [249, 1.83], [249, 1.83], [254, 1.58], [254, 1.58], [270, 1.64], [270, 1.64], [276, 1.61], [276, 1.61]]}, {"at": "q = (1/2, 1/2, 1/2)", "percent_of_zone": 25.0, "modes_as_cm-1_and_gruneisen_parameter": [[41, 0.0], [41, 0.0], [41, 0.0], [41, 0.0], [44, 0.6], [44, 0.6], [44, 0.6], [44, 0.6], [53, 0.6], [53, 0.6], [53, 0.6], [53, 0.6], [61, 0.7], [61, 0.7], [61, 0.7], [61, 0.7], [72, 0.9], [72, 0.9], [72, 0.9], [72, 0.9], [86, 1.9], [86, 1.9], [86, 1.9], [86, 1.9], [96, 0.7], [96, 0.7], [96, 0.7], [96, 0.7], [101, 0.8], [101, 0.8], [101, 0.8], [101, 0.8], [126, 1.4], [126, 1.4], [126, 1.4], [126, 1.4], [156, 1.5], [156, 1.5], [156, 1.5], [156, 1.5], [167, 1.6], [167, 1.6], [167, 1.6], [167, 1.6], [193, 2.4], [193, 2.4], [193, 2.4], [193, 2.4], [202, 1.75], [202, 1.75], [202, 1.75], [202, 1.75], [253, 1.64], [253, 1.64], [253, 1.64], [253, 1.64], [298, 1.57], [298, 1.57], [298, 1.57], [298, 1.57]]}]}, "structure": {"cell": {"a": 7.574, "b": 10.689, "c": 7.505}, "sites": [["Ba", "4c", 0.0147, 0.25, 0.0726], ["Ba", "8d", 0.2161, 0.0378, 0.7153], ["Si", "4c", 0.4698, 0.25, 0.9904], ["O", "4a", 0, 0, 0]], "relaxed_in": "r²SCAN+rVV10", "starting_structure": "a calculated one from the Materials Project"}, "ground_state": {"method": "r²SCAN+rVV10", "program": "dft", "energy_above_hull_meV_per_atom": 0, "magnetic_order": "none"}, "notes_on_the_results": {"notes": ["As a check, a set that samples the zone more coarsely (2 special wavevectors, in supercells of up to 40 atoms) gives a mean coefficient of 12.0 × 10⁻⁶/K and a mean Grüneisen parameter of 1.16, both at 300 K. Along an axis the two sets' coefficients differ by up to 0.7 × 10⁻⁶/K. Both sets were chosen by the learned potentials PET-MAD and PET-OMat, which give 10.1 and 21.4 × 10⁻⁶/K for the mean coefficient at 300 K, on structures that the potentials relaxed and DFT didn't.", "By 1000 K its length along an axis has changed by over 1.7%, beyond which this first-order theory isn't trusted. At face value, and if the crystal stays solid, its mean coefficients in 10⁻⁶/K are 12.7 at 1000 K, 12.7 at 1300 K and an average of 12.5 from 300 to 1000 K, none of which is counted as a result.", "In the coarser set of wavevectors, the Grüneisen parameters of the groups of modes differ by up to 0.06, and their mean frequencies by up to 2%.", "Modes with a negative Grüneisen parameter cancel under 1% of what the rest adds to the mean coefficient. In the coarser set that share is 1%.", "In DFT the crystal has no imaginary mode at the wavevectors that were calculated for these numbers, near the volume that zero-point motion gives it. It is stable throughout the zone in the learned potentials PET-MAD and PET-OMat, on structures that the potentials relaxed and DFT didn't. But in the learned potential PET-OMAD, which relaxes the structure in place of DFT, the crystal has an imaginary mode of 13i cm⁻¹ at rest or under a slight strain. None of the distortions that DFT tried, which a separate search in learned potentials chose and which were frozen in with nothing relaxed, lowers its energy by as much as 0.3 meV per atom. If it has a very soft mode after all, so few wavevectors miss what that adds.", "A separate calculation of its harmonic spectrum, by frozen waves, found no imaginary mode at its own wavevectors.", "The remaining notes are on the crystal's structure and ground state.", "In r²SCAN+rVV10, a gap as narrow as this crystal's is often half the real one, or less."]}, "run_times": {"this_property": ["The learned potential PET-OMAD, relaxation, and quasi-harmonic phonons in supercells (20-atom unit cell): 2.6 min on 4 vCPUs (Intel Xeon).", "The learned potential PET-MAD, relaxation, and quasi-harmonic phonons in supercells (20-atom unit cell): 3.1 min on 4 vCPUs (Intel Xeon).", "The learned potential PET-OMat, relaxation, and quasi-harmonic phonons in supercells (20-atom unit cell): 2.5 min on 4 vCPUs (Intel Xeon).", "The learned potential PET-MAD, search for soft phonons and shears in small supercells, with nothing relaxed (20-atom unit cell, 8 irreducible q-points): 24 s on 4 vCPUs (Intel Xeon).", "The learned potential PET-OMat, search for soft phonons and shears in small supercells, with nothing relaxed (20-atom unit cell, 8 irreducible q-points): 22 s on 4 vCPUs (Intel Xeon).", "r²SCAN+rVV10 single point, 341 runs: from 9 s (20 atoms, 96 k-points) to 3.2 min (40 atoms, 4×4×4 k-mesh) on 16 vCPUs, summing to 8.7 h.", "Together these used 140 vCPU-hours."]}}